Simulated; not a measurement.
{"formula": "Ba2ScF8", "space_group": "C2/m", "property": "band gap", "method": {"name": "HSE06, without phonons or spin–orbit coupling", "program": "dft", "known_error": "We have no test on such magnets, and in our tests on 44 magnetic insulators of 3d metals HSE06 missed the measured gap by 0.7 eV on average."}, "notes": ["The least direct gap is taken within one spin.", "HSE06's band edges were sought on its k-mesh, at points where the ground state's bands lie at or near their edges, and where its own levels pointed to a narrower gap. So a place that symmetry doesn't fix is usually taken from those bands, and is only rough.", "Coordinates of k are in the reciprocal axes of the conventional cell.", "The remaining notes are on the crystal's structure and ground state.", "r²SCAN can choose the wrong magnetic order, or give one to a crystal that really has none."], "caution": "The crystal's structure or ground state is in some doubt; see the notes after the results.", "structure": {"cell": {"a": 15.322, "b": 4.324, "c": 5.323, "beta": 109.93}, "sites": [["Ba", "4i", 0.3272, 0, 0.317], ["Sc", "2a", 0, 0, 0], ["F", "4i", 0.0843, 0, 0.3795], ["F", "4i", 0.1173, 0, 0.9175], ["F", "4i", 0.2773, 0, 0.7526], ["F", "4i", 0.4963, 0, 0.1748]], "relaxed_in": "r²SCAN", "starting_structure": "a calculated one from the Alexandria database"}, "values": {"band_gap_eV": 2.05, "gap_type": "indirect, but nearly direct", "valence_top_at": "Γ", "conduction_bottom_at": "zone-boundary point k = (0.5, 0.5, −0.5)", "least_direct_gap_eV": 2.08, "least_direct_gap_at": "near k = (1, 0.39, −0.5)", "sizes_of_the_largest_moments_within_atomic_spheres_μB": {"F": 0.48}}, "ground_state": {"method": "r²SCAN", "program": "dft", "energy_above_hull_meV_per_atom": 111, "band_gap_eV": 0.38, "magnetic_order": "ferromagnetic", "kind_of_order_is_decided_in_this_method": false}, "notes_on_the_results": {"notes": ["Both edges belong to the minority spin.", "The remaining notes are on the crystal's structure and ground state.", "The magnetic order is undecided, since the lowest states are too close to rank with confidence.", "The gap depends on the order: in r²SCAN and on the same k-points, another state, with opposed spins and no net moment, has a gap that is 0.15 eV wider."]}, "run_times": {"this_property": ["HSE06 single point with band energies (11 atoms, 48 k-points, bands at 6 k-points, spin-polarised): 23 s on 16 vCPUs (AMD EPYC)."]}}